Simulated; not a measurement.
{"property": "XPS core-level shifts at a defect", "host": "bixbyite Y₂O₃", "formula": "Y2O3", "space_group": "Ia-3", "defect": "Al on a site of Y next to Zr on a site of Y", "symbol": "Al_Y–Zr_Y(-1)", "charge": -1, "series": ["Core-level shifts of Zr in bixbyite Y₂O₃", "Core-level shifts of Al in bixbyite Y₂O₃", "Core-level shifts of the host's atoms around a guest on a site of Y next to Zr on a site of Y in bixbyite Y₂O₃"], "method": "Every value is calculated by DFT, and not measured, in the plane-wave PAW program VASP 6.6.1. The cell has 160 sites, on a lattice from r²SCAN in our DFT code, with one mean-value k-point, a cutoff of 410 eV and the PAW files Al_GW, O, Y_sv and Zr_sv. The start is the lowest state of this charge in an earlier search of many sites, shapes and spins, in r²SCAN and HSE06. Its relaxation is in the meta-GGA r²SCAN, as a closed shell. That state's bonds, charges and core levels are used to choose at most three atoms, within 5.5 Å of the defect. On that structure, r²SCAN, the screened hybrid HSE06 and the GGA PBEsol give each one's binding energy as the difference of two total energies (ΔSCF), without and with a whole core hole. Its electron leaves the cell, the valence electrons relax, and the atoms and the other core electrons are held. The hole has no spin, and there is no spin–orbit coupling. Such an energy holds a constant of the PAW file, so only its shift is given, from a reference in the same supercell. Our own code aligns each cell with the perfect one by its far atoms' core levels, and takes out the potential of a charged defect's images, as Kumagai and Oba's point charges (Phys. Rev. B 89, 195205) in the crystal's calculated static permittivity. Bader charges are from critic2, with the smooth valence density summed in the whole density's basins, so they can differ from all-electron ones. The warm-ups start from neutral atoms' density, which in a charged cell draws a harmless warning from VASP's mixer (BRMIX).", "definitions": "A positive shift is to a higher binding energy. It's that between two peaks of one sample, with one Fermi level, in the limit of few defects. A defect that moves the Fermi level also moves all the peaks together, which isn't counted. A charged defect's own potential is counted, with no screening by free carriers or by a nearby defect of the other sign. The initial-state part is from the Kohn–Sham core level in the ground state, and the screening part is the rest, which is negative where the electrons screen the hole better than at the reference. The final state is the one that an SCF with a closed shell reached, and there are no satellites, widths or intensities. Few atoms lie beside a dilute defect, so a shift doesn't show that its peak could be seen. A small v is a vacancy.", "lab_check": "This method missed its lab check, whose mark was a mean miss of 25%. On 36 shifts of a host's atom with one or two known bonds changed, r²SCAN's mean miss was 0.63 eV, or 56% of the measured shifts' mean size (59% in HSE06 and 52% in PBEsol). Of the 34 that were measured at 0.3 eV or more, it gave 33 the right sign and 1 almost no shift, but it gave the smaller shift of Si–H in silicon the wrong sign. All are lines of O, C, Si, Ge or As, so no metal's line was checked, and none was measured at a lone defect in a bulk crystal. They are of the same bond at a surface, at an interface or in a film, where its strain, screening and charge differ. Our shift was too large in 13 of the 14 where our defect was charged (mostly O–H), and too small in 15 of the 22 where it was neutral. On 6 shifts between two forms of a guest, mostly in heavily doped or implanted samples, r²SCAN's mean miss was 2.55 eV (89%), with every sign right. Most of that miss is from two shifts in SiO₂ between forms of opposite charge, which it made about 2.5 times too large.", "known_error": "In our tests in r²SCAN, a cell about twice as large moved 35 shifts at 16 charged defects by a mean 0.02 eV (1.5% of their mean size) and at most 0.08, and 12 shifts at 6 neutral ones by a mean 0.04 eV (6%) and at most 0.15, at a deep defect in silicon. A cutoff of 600 eV with harder PAW files for the light elements moved 20 shifts by a mean 0.01 eV (0.7%). Like atoms' core levels in the perfect cells differ by up to 0.04 eV, and mostly by under 0.01, so a shift of under 0.1 eV means little. Searching 61 defects again, with three times the random moves, found a lower state at 7 of their 183 stable charges (4%).", "notes": ["In our tests on a few gas molecules, the frozen core of this PAW file for Al put two Al 2p shifts a mean 0.15 eV (12%) off all-electron ΔSCF's in PySCF."], "lines": [{"line": "Zr 3d", "atom": "Zr1", "which": "the defect's own Zr", "neighbours_in_r²SCAN": "6 O at 2.01 to 2.23 Å", "Bader_charge_in_r²SCAN_e": 2.6, "against": "the line of Zr_Y(+1) in the same crystal", "note": "With the hole the lowest empty level lies only 0.18 eV in PBEsol above the highest filled one, at this k-point, and the far atoms feel only part of the charge that they do of a hole in the perfect crystal (65% in r²SCAN and 64% in PBEsol). So some charge may have fallen towards that hole, or another final state may lie close by, and this shift is less sure.", "shift_eV": {"r²SCAN": -0.92, "HSE06": -0.86, "PBEsol": -0.89}, "agreement_between_methods": "The three methods agree on the sign. They span 0.06 eV, or 7% of their mean size.", "parts_in_r²SCAN_eV": {"initial_state": -0.62, "screening": -0.3}, "alignment_and_images_included_in_r²SCAN_eV": -0.47, "reference_sites_in_r²SCAN": [{"neighbours": "6 O at 2.11 to 2.21 Å", "Bader_charge_e": 2.61}]}, {"line": "Al 2p", "atom": "Al2", "which": "the defect's own Al", "neighbours_in_r²SCAN": "3 O at 1.82 to 1.86 Å and 2 Y at 2.98 to 2.99 Å", "Bader_charge_in_r²SCAN_e": 1.39, "against": "the line of Al_Y(0) in the same crystal", "shift_eV": {"r²SCAN": -1.62, "HSE06": -1.59, "PBEsol": -1.39}, "agreement_between_methods": "The three methods agree on the sign. They span 0.23 eV, or 15% of their mean size.", "parts_in_r²SCAN_eV": {"initial_state": -1.08, "screening": -0.54}, "alignment_and_images_included_in_r²SCAN_eV": -0.18, "reference_sites_in_r²SCAN": [{"neighbours": "4 O at 1.85 to 1.89 Å", "Bader_charge_e": 2.48}]}, {"line": "O 1s", "atom": "O5", "which": "the O whose bonds the defect changes most, or one of several such, which is on or near a site of its own, 1.9 Å from the nearest part of the defect", "neighbours_in_r²SCAN": "1 Al at 1.86 Å, 1 Zr at 2.23 Å and 2 Y at 2.34 to 2.45 Å", "Bader_charge_in_r²SCAN_e": -1.55, "against": "the line of O in the perfect crystal", "shift_eV": {"r²SCAN": 0.12, "HSE06": 0.11, "PBEsol": 0.11}, "agreement_between_methods": "The three methods agree on the sign. They span 0.01 eV, or 9% of their mean size.", "parts_in_r²SCAN_eV": {"initial_state": 0.2, "screening": -0.08}, "alignment_and_images_included_in_r²SCAN_eV": -0.2, "reference_sites_in_r²SCAN": [{"neighbours": "4 Y at 2.25 to 2.33 Å", "Bader_charge_e": -1.47}]}], "structure_in_r²SCAN": {"shape": "One Zr lies on a 6-fold site of Y, with 6 O at 2.01 to 2.23 Å. One Al lies between the sites, with 3 O at 1.82 to 1.86 Å and 2 Y at 2.98 to 2.99 Å. A 6-fold site of Y is empty, 3.50 Å from the Zr and 1.18 Å from the Al. Those two atoms are 3.62 Å apart. The empty site of Y is of kind 2 of 2, which has 6 O at 2.25 to 2.33 Å in the perfect crystal. The site of Y that holds Zr is of kind 2 of 2, which has 6 O at 2.25 to 2.33 Å in the perfect crystal.", "largest_force_eV_per_Å": 0.03, "nearest_and_most_shifted_atoms": {"columns": "atom, x, y and z (Å from the defect's middle), Bader charge (e), and initial-state shift (eV; Al 2p, O 1s, Y 3d and Zr 3d) from its own site in the perfect crystal, or for one of the defect's own atoms from its reference", "rows": ["Zr1 1.307 -1.939 0.081 +2.60 -0.62", "Al2 -0.334 1.246 -0.451 +1.39 -1.08", "O3 -1.964 1.745 -1.094 -1.58 -0.05", "O4 0.226 2.081 1.109 -1.59 -0.08", "O5 -0.010 -0.503 -0.998 -1.55 +0.20", "O6 0.798 -0.825 1.681 -1.38 -0.19", "O7 2.832 -0.970 -1.033 -1.44 +0.17", "O8 2.885 -2.947 1.090 -1.44 +0.16", "O9 0.589 -3.238 -1.486 -1.45 +0.17", "O10 0.113 -3.411 1.236 -1.45 +0.02", "O11 -2.508 -1.143 1.364 -1.42 -0.98", "O12 -2.729 2.144 1.837 -1.43 -0.86", "Y13 1.626 0.452 -2.557 +2.11 -0.30", "Y14 -0.828 3.294 -2.571 +2.10 -0.40", "Y15 1.956 3.225 -0.127 +2.12 -0.21", "O16 0.443 4.520 -1.120 -1.46 -0.33", "Y17 -0.990 -1.916 2.656 +2.21 -0.36", "Y18 -3.268 3.313 0.071 +2.19 -0.39", "Y19 -3.602 0.324 2.642 +2.20 -0.52", "Y20 -3.992 -1.979 0.063 +2.19 -0.42", "O21 -4.848 1.939 3.764 -1.46 -0.46"]}, "references": {"Al_Y(0)": "One Al lies on a 6-fold site of Y, with 4 O at 1.85 to 1.89 Å. The site of Y that holds Al is of kind 2 of 2, which has 6 O at 2.25 to 2.33 Å in the perfect crystal.", "Zr_Y(+1)": "One Zr lies on a 6-fold site of Y, with 6 O at 2.11 to 2.21 Å. The site of Y that holds Zr is of kind 2 of 2, which has 6 O at 2.25 to 2.33 Å in the perfect crystal."}, "primitive_cell_Å": ["5.3045 5.3045 5.3045", "5.3045 -5.3045 -5.3045", "-5.3045 5.3045 -5.3045"], "supercell_matrix": [[-1, 1, 0], [0, -1, 1], [1, 2, 1]], "nearest_image_Å": 15}, "run_times": ["r²SCAN relaxation in VASP, with core levels and a triplet's single point, 3 runs (160 atoms): 1,080 to 1,367 s each on 16 vCPUs (AMD EPYC, Intel Xeon).", "r²SCAN relaxation of the perfect cell in VASP, with core levels and Bader charges (160 atoms): 566 s on 16 vCPUs (AMD EPYC).", "r²SCAN single point in VASP, and its Bader charges in critic2, 4 runs (160 atoms): 505 to 779 s each on 16 vCPUs (AMD EPYC, Intel Xeon).", "r²SCAN single points without a core hole and with each, in VASP, from a semilocal warm-up, 4 runs (160 atoms): 532 to 2,537 s each on 16 vCPUs (AMD EPYC, Intel Xeon).", "HSE06 single point without a core hole, in VASP, from a semilocal warm-up, 4 runs (160 atoms): 3,100 to 4,765 s each on 16 vCPUs (AMD EPYC).", "HSE06 single point with a core hole, in VASP, from a semilocal warm-up, 6 runs (160 atoms): 2,608 to 23,963 s each on 16 vCPUs (AMD EPYC, Intel Xeon).", "PBEsol single points without a core hole and with each, in VASP, from a semilocal warm-up, 4 runs (160 atoms): 437 to 1,227 s each on 16 vCPUs (AMD EPYC, Intel Xeon).", "PBEsol single point without a core hole, in VASP, from a semilocal warm-up (160 atoms): 256 s on 16 vCPUs (AMD EPYC)."]}